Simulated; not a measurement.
{"formula": "Sr3Ga2Sn3", "space_group": "Cmcm", "property": "relaxed structure and formation energy", "method": {"name": "r²SCAN", "program": "dft", "known_error": "On alloys and other crystals with few anions or none in our tests, it missed measured formation enthalpies by 0.05 eV per atom and volumes by 1.5% on average. Its competing phases and elements may have used any of our builds. Put on one zero, their energies agreed within 0.13 meV per atom in nine of ten, but about one magnetic run in fifty ended in another state."}, "notes": ["A learned potential took the relaxation's first steps, and DFT finished it. No distortion of lower symmetry was looked for, except any that an order of spins or orbitals brings, so the crystal may be unstable against one.", "The values with spin–orbit coupling rest on a further run, with no atom moved. All the others leave it out.", "The hull is built from a list of measured and predicted phases of these elements, in the same method. Most of those were relaxed by a learned potential and then loosely by DFT, which in a few left the potential's cell as it was.", "The states at the Fermi level are averaged over about 0.1 eV.", "A label such as Sr1 counts that element's sites, in the structure's order.", "The formation energy is relative to fcc Sr (ferromagnetic in r²SCAN, unlike the real metal; the moments lower that metal by about 8 meV per Sr atom), α-Ga and grey Sn.", "Our list of phases has no other structure of this formula, so none was compared.", "r²SCAN puts grey tin, the reference for Sn, about 0.1 eV per atom too far below white tin, the metal (against the real difference in Mehl et al., arXiv:2010.07168). So a metal's formation energy can be about 0.1 eV too high for each Sn atom, as our fit to measured intermetallics also finds, with a wide scatter. That changes its energy above the hull only where elemental Sn is a competing phase."], "structure": {"cell": {"a": 4.755, "b": 12.261, "c": 16.064}, "sites": [["Sr", "4c", 0, 0.1607, 0.25], ["Sr", "8f", 0, 0.4323, 0.1078], ["Ga", "8f", 0, 0.2605, 0.6017], ["Sn", "4c", 0, 0.8682, 0.25], ["Sn", "8f", 0, 0.1367, 0.0467]], "relaxed_in": "r²SCAN", "before_relaxation": {"source": "a calculated one from the Alexandria database", "space_group": "Cmcm", "cell": {"a": 4.79, "b": 12.216, "c": 16.244}, "sites": [["Sr", "4c", 0, 0.1588, 0.25], ["Sr", "8f", 0, 0.4313, 0.109], ["Ga", "8f", 0, 0.2623, 0.601], ["Sn", "4c", 0, 0.8682, 0.25], ["Sn", "8f", 0, 0.1303, 0.0457]]}}, "values": {"formation_energy_eV_per_atom": -0.592, "energy_above_hull_meV_per_atom": 83, "cohesive_energy_eV_per_atom": 3.2, "band_gap_eV": 0.0, "states_at_fermi_level_per_eV_per_atom": 0.27, "unenhanced_sommerfeld_coefficient_mJ_per_K2_per_mol_of_atoms": 0.65, "density_g_per_cm3": 5.38, "volume_Å3_per_atom": 29.26, "magnetic_order": "none", "formation_energy_with_spin_orbit_eV_per_atom": -0.594, "band_gap_with_spin_orbit_eV": 0.0, "states_at_fermi_level_with_spin_orbit_per_eV_per_atom": 0.27, "dimensions_of_bonding": 3, "is_polar": false, "nearest_neighbours_Å": {"Ga–Sn": 2.83, "Sr–Sn": 3.28, "Sr–Ga": 3.35}, "neighbours": {"Sr1": "5 Sn (2 at 3.28, 2 at 3.48 and 1 at 3.59 Å), 4 Ga at 3.50 Å and 6 Sr (2 at 4.04 and 4 at 4.33 Å)", "Sr2": "4 Ga (2 at 3.35, 1 at 3.77 and 1 at 3.97 Å), 7 Sn at 3.39 to 3.75 Å and 4 Sr (1 at 3.84, 1 at 4.04 and 2 at 4.33 Å)", "Ga": "4 Sn (3 at 2.83 and 1 at 2.86 Å) and 5 Sr (2 at 3.35, 2 at 3.50 and 1 at 3.77 Å)", "Sn1": "2 Ga at 2.86 Å (113° apart) and 7 Sr (4 at 3.39, 2 at 3.48 and 1 at 3.59 Å)", "Sn2": "3 Ga at 2.83 Å, 6 Sr at 3.28 to 3.75 Å and 1 Sn at 3.67 Å"}, "lowest_mixture_of_other_formulas": [{"formula": "SrGaSn", "space_group": "P6_3/mmc", "share_of_atoms": 0.75, "formation_energy_eV_per_atom": -0.635, "structure_is_from": "the Materials Project"}, {"formula": "SrSn", "space_group": "Cmcm", "share_of_atoms": 0.25, "formation_energy_eV_per_atom": -0.795, "structure_is_from": "the Materials Project"}], "energy_above_that_mixture_meV_per_atom": 83}, "notes_on_the_results": {"notes": ["No moments survive from a start with parallel spins.", "It has no gap, as the valence and conduction bands overlap, by at least 0.35 eV.", "With spin–orbit coupling it has no gap, as the valence and conduction bands overlap by at least 0.32 eV. Without it there is none, as they overlap by at least 0.35 eV. The two overlaps come from different k-points, so a change in them needn't all be the coupling's."]}, "run_times": {"relaxation_and_ground_state": ["The learned potential PET-MAD, first guess at the structure, which DFT may not use (16 atoms): 11 s on 4 vCPUs (AMD EPYC).", "r²SCAN single point, 2 runs (16 atoms): 23 s (80 k-points, light settings) and 45 s (24 k-points, spin-polarised) on 4 vCPUs (Intel Xeon).", "r²SCAN single point, 2 runs (16 atoms): 18 s (192 k-points) and 19 s (80 k-points, spin-polarised, light settings) on 16 vCPUs (Intel Xeon).", "r²SCAN relaxation (16 atoms, 96 k-points, 7 steps): 40 s on 16 vCPUs (Intel Xeon).", "r²SCAN single point with band energies, 3 runs (16 atoms, 120 k-points): from 16 s (bands at 47 k-points) to 43 s (bands at 112 k-points) on 16 vCPUs (Intel Xeon), summing to 91 s.", "r²SCAN single point with density of states (16 atoms, 54 k-points, 432-point k-mesh for the density of states): 38 s on 16 vCPUs (Intel Xeon).", "r²SCAN+SOC single point with density of states (16 atoms, 54 k-points, 432-point k-mesh for the density of states): 2.3 min on 16 vCPUs (Intel Xeon).", "r²SCAN+SOC single point with band energies (16 atoms, 54 k-points, bands at 14 k-points): 31 s on 16 vCPUs (Intel Xeon).", "Together these used 1.8 vCPU-hours."]}}